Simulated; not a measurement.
{"formula": "Cu3SnBr2F6", "space_group": "C2/m", "property": "plasma frequency and Fermi velocity", "method": {"name": "r²SCAN+U (U = 3 eV on Cu)", "program": "The DFT code and BoltzTraP2 26.3.1", "known_error": "In our tests on 28 metals, its plasma frequencies missed the measured ones by 13% in the median and were mostly too high, most of all in the magnets Fe and FeSn, at 1.7 and 2.6 times the measured."}, "notes": ["BoltzTraP2 interpolated the bands from 688 irreducible k-points. The sums over the Fermi surface are at 300 K, without spin–orbit coupling. The plasma frequency is Drude's, unscreened. All electrons are taken to have one mean free path λ, which isn't calculated. Correlations that make electrons heavier are left out.", "These figures depend on the U, and this method can leave a real Mott insulator metallic.", "These are the figures of the magnetic order that is given, and can change much with that order.", "The remaining notes are on the crystal's structure and ground state.", "r²SCAN+U can choose the wrong magnetic order, or give one to a crystal that really has none."], "caution": "Some of these results are doubtful; see the notes after them.", "structure": {"cell": {"a": 16.09, "b": 5.545, "c": 5.3, "beta": 101.93}, "sites": [["Cu", "2a", 0, 0, 0], ["Cu", "4f", 0.25, 0.25, 0.5], ["Sn", "2d", 0, 0.5, 0.5], ["Br", "4i", 0.1833, 0, 0.1741], ["F", "4i", 0.3824, 0, 0.5269], ["F", "8j", 0.026, 0.2441, 0.7709]], "relaxed_in": "r²SCAN+U (U = 3 eV on Cu)", "starting_structure": "a calculated one from the Alexandria database"}, "values": {"plasma_frequency_eV": 0.49, "rms_fermi_velocity_1e5_m_per_s": 0.97, "resistivity_times_mean_free_path_1e-16_ohm_m2": 220, "lowest_plasma_frequency_eV": 0.09, "highest_plasma_frequency_eV": 0.74, "resistivity_times_mean_free_path_along_best_axis_1e-16_ohm_m2": 107, "resistivity_times_mean_free_path_along_worst_axis_1e-16_ohm_m2": null, "spin_polarisation_of_current_percent": -94}, "ground_state": {"method": "r²SCAN+U", "program": "dft", "energy_above_hull_meV_per_atom": 77, "magnetic_order": "ferromagnetic", "kind_of_order_is_decided_in_this_method": false}, "notes_on_the_results": {"notes": ["The plasma frequency is 0.74 eV along b, 0.40 along c and 0.09 normal to the bc plane, with a root mean square of 0.49.", "The resistivity times λ is 107 × 10⁻¹⁶ Ω m² along b, 245 along c and 5000 normal to the bc plane, with a harmonic mean of 220. A product of over 999 isn't given as a value, since it is only rough, and the k-mesh's noise can make it far too low.", "The mean plasma frequency is 0.08 eV for the majority spin and 0.48 eV for the minority spin, which add in squares. In these sums the two spins have 0.01 and 0.18 states per eV and atom, with root-mean-square velocities of 0.86 and 0.97 × 10⁵ m/s. With one relaxation time, the current's spin polarisation is 94%, in favour of the minority spin.", "A plasma frequency under 0.2 eV may be mostly the k-mesh's noise.", "In this method it has few carriers, whose number rests on a slight overlap of the bands, so these figures are only rough.", "The remaining notes are on the crystal's structure and ground state.", "The crystal's relaxation moved far from the starting structure.", "The magnetic order is undecided, since the lowest states are too close to rank with confidence.", "The crystal comes out as a metal with its U, which suits insulators: a U favours moments, and an order of charges or orbitals that would open a gap can be missed."]}, "run_times": {"this_property": ["r²SCAN+U single point with band energies, 5 runs (12 atoms, 480 k-points, spin-polarised): from 37 s (bands at 264 k-points) to 1.8 min (bands at 320 k-points) on 16 vCPUs (Intel Xeon), summing to 4.9 min.", "BoltzTraP2, band interpolation and Boltzmann transport, 3 runs (12 atoms): from 4 s (3 bands, 95 irreducible k-points) to 5 s (4 bands, 688 irreducible k-points) on 4 vCPUs (AMD EPYC), summing to 13 s.", "Together these used 80 vCPU-minutes."]}}